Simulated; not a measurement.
{"formula": "Cs2Ce2CdS6", "space_group": "C2/m", "property": "electric field gradients and quadrupole couplings", "method": {"name": "r²SCAN+rVV10", "program": "dft", "known_error": "In our tests on 74 crystals, 83 quadrupole couplings of various elements lay typically 10% from the measured ones, and within 25% four times in five, though small ones can be far off."}, "notes": ["The gradients are for atoms at rest. Vzz is the tensor's principal value of largest size. A coupling is the size of eQVzz/h, for the isotope's tabulated quadrupole moment Q (Stone, IAEA, INDC(NDS)-0833, 2021). A site's number counts its element's sites in the structure's order.", "Spin–orbit coupling is left out, which can move the gradients at and beside Ce. In our tests it moved some heavy elements' by next to nothing, and Bi's in Bi₂Se₃ by over half.", "The remaining notes are on the crystal's structure and ground state.", "r²SCAN leaves the 4f electron of trivalent Ce at the Fermi level, which can make an insulator a metal. A partly filled 4f shell has several states in r²SCAN, and a calculation can end in one that is up to 0.1 eV per atom above the lowest.", "The gap in r²SCAN+rVV10 is typically 20 to 30% too narrow, by our tests."], "caution": "Some of these results are doubtful; see the notes after them.", "values": {"sites": {"Cs": {"Vzz_1e21_V_per_m2": -13.6, "asymmetry": 0.11, "isotope": "133Cs", "quadrupole_coupling_size_MHz": 1.13, "highest_NQR_line_MHz": 0.241}, "Ce": {"Vzz_1e21_V_per_m2": 6.31, "asymmetry": 0.12}, "Cd": {"Vzz_1e21_V_per_m2": -2.99, "asymmetry": 0.94}, "S1": {"Vzz_1e21_V_per_m2": 3.51, "asymmetry": 0.2, "Vzz_axis": "towards a neighbouring Cd", "isotope": "33S", "quadrupole_coupling_size_MHz": 5.89, "highest_NQR_line_MHz": 2.96}, "S2": {"Vzz_1e21_V_per_m2": 2.86, "asymmetry": 0.26, "Vzz_axis": "towards a neighbouring Cd", "isotope": "33S", "quadrupole_coupling_size_MHz": 4.8, "highest_NQR_line_MHz": 2.42}}}, "structure": {"cell": {"a": 6.942, "b": 12.097, "c": 8.468, "beta": 105.16}, "sites": [["Cs", "4g", 0, 0.1621, 0], ["Ce", "4h", 0, 0.3339, 0.5], ["Cd", "2c", 0, 0, 0.5], ["S", "4i", 0.2774, 0, 0.3219], ["S", "8j", 0.2279, 0.1713, 0.6805]], "relaxed_in": "r²SCAN+rVV10", "starting_structure": "a calculated one from the Alexandria database"}, "ground_state": {"method": "r²SCAN+rVV10", "program": "dft", "energy_above_hull_meV_per_atom": 60, "magnetic_order": "none"}, "notes_on_the_results": {"notes": ["By Löwdin's projections, S1's p orbital along the axis of Vzz holds 1.61 electrons, and the two across it 1.55 each on average; S2's p orbital along the axis of Vzz holds 1.59 electrons, and the two across it 1.55 each on average. These counts move charge from anions to cations, so they compare only between sites with like neighbours, and to about 0.03 electron. In our tests an imbalance of under 0.2 electron followed the gradient poorly.", "Where the asymmetry is near 1, Vzz's sign and axis say little.", "The remaining notes are on the crystal's structure and ground state.", "Its Ce comes out tetravalent, with no moment, which is doubtful in a compound without N, O, F or Cl: in our tests Ce was trivalent in all 30 such compounds that had a gap and a measured structure, though most of their formulas ask for that. So the real crystal, if it exists, may have moments on Ce, and then a narrower gap or none, whatever the method's usual error."]}, "run_times": {"this_property": ["r²SCAN+rVV10 single point with electric field gradients (11 atoms, 108 k-points): 29 s on 16 vCPUs (Intel Xeon).", "r²SCAN+rVV10 single point (11 atoms, 108 k-points): 41 s on 16 vCPUs (Intel Xeon).", "Together these used 19 vCPU-minutes."]}}